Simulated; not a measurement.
{"fragment": "Ta(CH3OH)(CH3O)4(NH2)", "formula": "TaC5H18NO5", "face": "ε-TaN(10-11)", "about": "Part of a network of reactions for the thermal atomic layer deposition of TaN on itself. The slab was cut from the crystal at rev-vdW-DF2's lattice (a = 5.210, c = 2.913 Å), and is 9.2 Å thick, with its lowest 58% of atoms held and N outermost. In rev-vdW-DF2 it had the lowest surface energy of 12 endings with the film's own formula, of 4 low-index faces that aren't polar, each in its smallest cell. In rev-vdW-DF2's tests of this slab with Cl, CO and an adatom, a finer k-mesh than the energies' moved an energy of adsorption by up to 0.02 eV (0.7%), a wider cell (where the site was the same) by 0.006 eV (0.3%), and more held layers by 0.03 eV (1.1%), where the percentages are of those energies' mean size. Vibrations are taken on a rigid slab, so by the reduced mass the stretch of a bond to one of its N, other than H's, can be a quarter or more too low. The film is taken to be this form of the crystal, though it may grow in another, or be amorphous.", "method": "Plane-wave PAW DFT. rev-vdW-DF2 made the structures and vibrations, from starts that learned potentials proposed, and r²SCAN+rVV10, optB88-vdW and RPBE are single points on those structures. optB88-vdW is close kin to rev-vdW-DF2, so their agreement shows little, and RPBE has no dispersion, so it binds large fragments too weakly. A star marks what is adsorbed. Each fragment is alone in its cell on a clean face, where a film that grows is crowded and rough. Energies are electronic, with no zero-point energy unless they say so. The slab is Ta84N84, with its lowest 98 atoms held, in a cell of 1.96 nm² by 27.5 Å, with a dipole correction. Its k-mesh is 2×2 shifted for structures and 2×2 shifted for energies, which are extrapolated from a Gaussian smearing of 0.2 eV. Each energy had a search for lower electronic states. rev-vdW-DF2's also tested for a magnet, and the other methods have spin only where it found one. Free molecules and solids were relaxed in rev-vdW-DF2 too, in cells and meshes of their own, and each method has one cutoff for them and the slab. Atoms count as bonded within 1.22 times the sum of their covalent radii plus 0.1 Å, and hollows of different stacking aren't told apart. Wavenumbers are with the slab held still, so by the reduced mass the stretch of a bond to one of its atoms is too low, by up to about half where that atom is much the lighter.", "search": "The learned potential PET-MAD relaxed 112 starts, which were made by docking it at random sites. It then tried 96 changes to the lowest. Another learned potential relaxed 144 more starts. DFT relaxed 4 of the proposed structures.", "known_errors": ["Against 9 binding energies of H, O and small molecules on Ru, Rh and Ir, derived from measurements, the mean absolute error was 0.33 eV (29% of the mean size) in rev-vdW-DF2, 0.49 (43%) in r²SCAN+rVV10, 0.33 (29%) in optB88-vdW and 0.29 (25%) in RPBE. In rev-vdW-DF2, all of them were too strong. RPBE's error is mostly that of NH₃ and two alkanes, which it binds too weakly or not at all. In rev-vdW-DF2, 7 differences between them of over 0.2 eV (0.61 on average) were 25% off, and 100% had the right sign. So rev-vdW-DF2 missed our pass mark (0.2 eV and 25%, with differences under 50% off and 85% right in sign). Trends between faces are barely tested. No measured case had a halogen, a precursor or a large ligand, or was on Mo or a compound.", "In all 26 whole reactions that were checked against tabulated enthalpies (of metal halides, carbonyls and RuO₄), all four methods put the way from the gaseous precursor to the film too far uphill, by a mean 1.6 to 1.9 eV a molecule (47% to 57% of the mean size). Their spread doesn't show this error, and how it's shared among the steps is unknown.", "A random 75 early fragments were searched again, about three times as hard and from another seed. In rev-vdW-DF2 that found a state over 0.1 eV lower (3% of a mean formation energy) in 6 of them, by at most 0.8 eV. The larger ones among them had had about 50 to 65 starts on PET-MAD, where later ones have 112."], "first_starts_that_became_something_else_on_PET-MAD": {"Ta(CH3O)4(NH2)* + CH3OH*": 27, "Ta(CH3O)3(NH2)* + CH3OH* + CH3O*": 16, "Ta(CH3OH)(CH3O)3(NH2)* + CH3O*": 14, "Ta(CH3OH)(CH3O)4* + NH2*": 7, "others": 20}, "formation_energy_eV": {"reaction": "Ta(solid) + 5 CH4(g) + 5 H2O(g) + NH3(g) → Ta(CH3OH)(CH3O)4(NH2)* + 7.5 H2(g)", "rev-vdW-DF2": -2.41, "r²SCAN+rVV10": -2.66, "optB88-vdW": -3.18, "RPBE": 1.8, "range": "4.98 eV, 198% of their mean size (0.77 eV without RPBE)", "signs": "differ, but only by RPBE's"}, "in_rev-vdW-DF2": {"bonded": "Ta to 1 N and 4 Ta; O to 1 Ta (×2); N to 1 Ta", "bonds_to_the_slab_Å": {"Ta1–N(s)": [2.25], "Ta1–Ta(s)": [3.04, 3.17, 3.54, 3.56], "O12–Ta(s)": [2.06], "O22–Ta(s)": [2.01], "N28–Ta(s)": [2.17]}, "own_bonds_Å": {"Ta1–O6": 2.4, "C2–O6": 1.44, "Ta1–O12": 2.25, "C8–O12": 1.44, "Ta1–O17": 1.92, "C13–O17": 1.41, "Ta1–O22": 2.36, "C18–O22": 1.44, "Ta1–O27": 1.99, "C23–O27": 1.41, "Ta1–N28": 2.22}, "bader_charge_e": -0.47, "bader_charges_e": {"Ta1": 2.41, "C2": 0.46, "O6": -1.08, "C8": 0.45, "O12": -1.18, "C13": 0.51, "O17": -1.11, "C18": 0.44, "O22": -1.15, "C23": 0.55, "O27": -1.11, "N28": -1.21}, "work_function_eV": {"clean": 4.27, "with_it": 3.64}, "d_band_centre_of_the_bonded_atoms_when_clean_eV": 0.9, "largest_move_of_a_slab_atom_Å": 0.18, "wavenumbers_cm-1": "55 64 76 92 96 104 114 123 124 129 133 144 147 149 156 157 168 188 195 218 223 234 239 255 276 296 299 316 329 378 430 444 458 487 498 508 564 615 787 867 978 987 1007 1049 1058 1078 1127 1128 1132 1135 1136 1140 1144 1146 1149 1294 1400 1410 1411 1418 1422 1427 1430 1433 1435 1438 1439 1445 1451 1455 1458 1518 2884 2893 2894 2911 2911 2935 2943 2956 2964 2976 2977 2989 3007 3011 3062 3372 3437 3553", "poses_and_their_eV_above_it_on_the_structures_mesh": [["Ta to 1 N and 4 Ta; O to 1 Ta (×2); N to 1 Ta", 0.0], ["Ta to 1 N and 4 Ta; O to 1 Ta (×2); N to 1 Ta", 0.23], ["Ta to 1 N and 4 Ta; O to 1 Ta (×2); N to 1 Ta", 0.3]], "structure_Å": "Ta1 0.00 0.00 1.65; C2 3.01 0.82 3.03; H3 3.24 1.32 2.07; H4 2.55 1.55 3.71; H5 3.94 0.42 3.48; O6 2.07 -0.25 2.84; H7 2.47 -0.94 2.28; C8 0.65 -3.16 2.41; H9 -0.04 -3.88 1.93; H10 0.22 -2.79 3.35; H11 1.60 -3.68 2.61; O12 0.91 -2.05 1.54; C13 -0.17 2.83 2.90; H14 -0.83 3.42 2.25; H15 0.61 3.50 3.30; H16 -0.76 2.44 3.74; O17 0.45 1.79 2.18; C18 -3.10 1.13 2.48; H19 -3.30 2.19 2.72; H20 -4.03 0.66 2.12; H21 -2.73 0.61 3.37; O22 -2.10 1.06 1.45; C23 -0.06 -0.08 4.75; H24 -0.86 0.06 5.50; H25 0.55 0.84 4.74; H26 0.59 -0.90 5.09; O27 -0.63 -0.37 3.50; N28 -1.65 -1.45 1.38; H29 -1.40 -2.38 1.73; H30 -2.49 -1.20 1.91; Ta(s) 0.32 0.78 -1.28; Ta(s) -2.08 -1.64 -0.74; Ta(s) 1.24 -1.99 -0.49; Ta(s) -2.27 1.75 -0.43; N(s) 1.66 -0.02 0.12"}, "doubts": ["Some of these results are doubtful; see the notes after them."], "notes_on_the_results": {"doubts": ["In DFT 1 of its 4 starts didn't stay whole, and the lowest of those became Ta(CH3OH)(CH3O)3(NH2)* + CH3O*, so this minimum may be a high and short-lived one, whose energy is no guide to how strongly the face binds it."]}, "run_times": ["a search for a fragment's poses with the learned potential PET-MAD (198 atoms): 2,543 s on 16 vCPUs (Intel Xeon).", "relaxations with a learned potential, and not DFT (198 atoms): 44 s on one shared H100.", "rev-vdW-DF2 relaxation of a slab, 5 runs (168 to 198 atoms): 202 to 7,506 s each on 16 vCPUs (AMD EPYC, Intel Xeon).", "a run of the DFT code that needed more memory, 2 runs (168 to 198 atoms): 312 to 353 s each on 16 vCPUs (AMD EPYC).", "rev-vdW-DF2 single point on a slab, with a search for lower electronic states, 2 runs (168 to 198 atoms): 627 to 890 s each on 32 vCPUs (AMD EPYC, Intel Xeon).", "r²SCAN+rVV10 single point on a slab, with a search for lower electronic states, 2 runs (168 to 198 atoms): 784 to 1,000 s each on 16 vCPUs (AMD EPYC, Intel Xeon).", "optB88-vdW single point on a slab, with a search for lower electronic states, 2 runs (168 to 198 atoms): 238 to 496 s each on 16 vCPUs (AMD EPYC, Intel Xeon).", "RPBE single point on a slab, with a search for lower electronic states, 2 runs (168 to 198 atoms): 207 to 431 s each on 16 vCPUs (AMD EPYC, Intel Xeon).", "rev-vdW-DF2 single point on a slab, with a search for lower electronic states (168 atoms): 192 s on 16 vCPUs (AMD EPYC).", "rev-vdW-DF2 force constants of an adsorbate by finite differences in the DFT code, 5 runs (198 atoms): 4,140 to 8,961 s each on 16 vCPUs (AMD EPYC, Intel Xeon)."]}